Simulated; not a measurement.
{"series": "Core levels after a step on bare W(110): first WL₆ dissociates at its bond to L; and in this step the fragment gives L to the face", "what_changes": "the ligand L", "about": "These values are gathered from the members' own records, and the series may have further members that aren't given here. A pair of members is compared in the methods that have both. The methods disagree on it if two put it in opposite orders, each by more than any stated margin, and it's otherwise too close to tell if one is within that margin. Signs are counted likewise. A percentage is null where the mean size is within the margin. Agreement between methods doesn't show that they're right.", "quantities": [{"quantity": "W 4f7/2 binding energy from the Fermi level, in eV", "methods_and_checks": ["Plane-wave PAW DFT in VASP 6.6.1, as the difference of total energies with and without a core hole, corrected on a surface for the hole's periodic images. Each functional takes the same structure, which r²SCAN+rVV10 in our DFT code relaxed, mostly from a learned potential's proposal. Each element's binding energies are tied to one measured line, so the functionals' agreement on their size shows little, and it's their changes between members that test them. The runs have a frozen core, and on our test molecules r²SCAN's 2p shifts of Al, Si, P and S were on average 6 to 7% larger than all-electron PySCF's, by up to 0.6 eV, and some metals' were off by as large a share or more. A small shift whose initial- and final-state parts nearly cancel can be off by a larger one. A member with unlike atoms of an element gives the sort that its note names. Unless the quantity names an element, that atom can be of another element from one member to the next, as the one that binds comes first. Outside metals each face has its own zero, its vacuum level, so a change of binding energy between faces includes that of their potentials, and spectra wouldn't show it as it stands. Members can differ in their site and coverage, and their own records have the known errors."], "members": [{"member": "CO", "note": "4f7/2 of W in C4O4W, bonded to 4 C, and to 2 W of the surface; its sort is unchecked against measurements", "r²SCAN": 31.17, "RPBE": 31.17, "PBEsol": 31.15}, {"member": "F", "note": "4f7/2 of W in F4W, bonded to 4 F, and to W of the surface; its sort is unchecked against measurements", "r²SCAN": 32.91, "RPBE": 32.82, "PBEsol": 32.8}], "agreement": {"margin": 0.1, "all methods": {"on_each_member's_sign": {"agree": 2, "disagree": 0}, "on_each_pair's_order": {"agree": 1, "disagree": 0}}, "RPBE against r²SCAN": {"on_each_member's_sign": {"agree": 2, "disagree": 0}, "on_each_pair's_order": {"agree": 1, "disagree": 0}, "mean_difference": -0.045, "mean_absolute_difference_as_percent_of_the_mean_size": 0.1, "mean_absolute_difference_in_changes_between_members_as_percent_of_their_mean_size": 5.2}, "PBEsol against r²SCAN": {"on_each_member's_sign": {"agree": 2, "disagree": 0}, "on_each_pair's_order": {"agree": 1, "disagree": 0}, "mean_difference": -0.065, "mean_absolute_difference_as_percent_of_the_mean_size": 0.2, "mean_absolute_difference_in_changes_between_members_as_percent_of_their_mean_size": 5.2}}}, {"quantity": "shift from the substrate's own line, of a surface atom that the species has changed, in eV", "methods_and_checks": ["Plane-wave PAW DFT in VASP 6.6.1, as the difference of total energies with and without a core hole, corrected on a surface for the hole's periodic images. Each functional takes the same structure, which r²SCAN+rVV10 in our DFT code relaxed, mostly from a learned potential's proposal. Each element's binding energies are tied to one measured line, so the functionals' agreement on their size shows little, and it's their changes between members that test them. The runs have a frozen core, and on our test molecules r²SCAN's 2p shifts of Al, Si, P and S were on average 6 to 7% larger than all-electron PySCF's, by up to 0.6 eV, and some metals' were off by as large a share or more. A small shift whose initial- and final-state parts nearly cancel can be off by a larger one. A member with unlike atoms of an element gives the sort that its note names. Unless the quantity names an element, that atom can be of another element from one member to the next, as the one that binds comes first. Outside metals each face has its own zero, its vacuum level, so a change of binding energy between faces includes that of their potentials, and spectra wouldn't show it as it stands. Members can differ in their site and coverage, and their own records have the known errors."], "members": [{"member": "CO", "note": "4f7/2 of surface W bonded to 10 W, and to O and C of the species; its sort is unchecked against measurements", "r²SCAN": 0.17, "RPBE": 0.16, "PBEsol": 0.16}, {"member": "F", "note": "4f7/2 of surface W bonded to 10 W, and to F of the species; its sort is unchecked against measurements", "r²SCAN": 0.06, "RPBE": 0.05, "PBEsol": 0.06}], "agreement": {"margin": 0.1, "all methods": {"on_each_member's_sign": {"agree": 1, "disagree": 0, "too_close_to_tell": 1}, "on_each_pair's_order": {"agree": 0, "disagree": 0, "too_close_to_tell": 1}}, "RPBE against r²SCAN": {"on_each_member's_sign": {"agree": 1, "disagree": 0, "too_close_to_tell": 1}, "on_each_pair's_order": {"agree": 1, "disagree": 0}, "mean_difference": -0.01, "mean_absolute_difference_as_percent_of_the_mean_size": 8.7, "mean_absolute_difference_in_changes_between_members_as_percent_of_their_mean_size": 0.0}, "PBEsol against r²SCAN": {"on_each_member's_sign": {"agree": 1, "disagree": 0, "too_close_to_tell": 1}, "on_each_pair's_order": {"agree": 0, "disagree": 0, "too_close_to_tell": 1}, "mean_difference": -0.005, "mean_absolute_difference_as_percent_of_the_mean_size": 4.3, "mean_absolute_difference_in_changes_between_members_as_percent_of_their_mean_size": 9.1}}}]}